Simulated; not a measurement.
{"formula": "SrIn2Al2", "space_group": "I4/mmm", "property": "orbital make-up of the electronic states", "method": {"name": "r²SCAN, with Löwdin's projections of the states", "program": "our DFT code", "known_error": "In our tests on 61 crystals, our DFT code and VASP agreed within 0.05 eV on a centre and 1 point on a share nine times in ten, but another choice of orbitals often changes a share by 10 to 60% of itself, and typically moves a centre by 0.1 eV, or by 0.3 for an early metal's d and 0.7 for a metal's p."}, "notes": ["Our DFT code projects the states on free atoms' orbitals, made orthogonal by Löwdin's method, and our own script averages over energy, so counts and shares are approximate.", "A shell's centre is the mean energy of the middle 80% of its filled states, over all its element's atoms, and its marks are the means around their 10% and 90% points. Its count includes its share of the bonds, so a formally empty shell has one too.", "Energies are from the Fermi level, and states are counted down to −17 eV. A shell may have gaps between its marks, so its centre is a mean and needn't be a level. Weight in a distant band can pull a mark far out, and the centre too.", "Densities of states are of both spins, and are converged to about 5%, except beside narrow peaks and in dips. Those at the Fermi level are averaged over about 0.1 eV, so beside a steep edge they take in its tail.", "The rest of the states lies in shells that aren't named, such as most elements' outer s, or in no orbital, as between the atoms. Most metals' empty p shells aren't projected on, so their neighbours' counts and shares take in part of that weight.", "The empty d shell of Sr is projected on for the shares, and not for the counts.", "The d shell of Sr is wide enough to take in part of the neighbours' states, so its weight at the Fermi level can be too high.", "These states are calculated without spin–orbit coupling, which would split In 5p."], "values": {"filled_shells": {"In 5s": {"electrons_per_atom": 1.1, "centre_eV": -6.54, "lower_mark_eV": -9.0, "upper_mark_eV": -2.9}, "In 5p": {"electrons_per_atom": 2.6, "centre_eV": -3.03, "lower_mark_eV": -6.6, "upper_mark_eV": -0.9}, "Al 3p": {"electrons_per_atom": 2.1, "centre_eV": -3.49, "lower_mark_eV": -7.8, "upper_mark_eV": -0.9}}, "states_at_the_fermi_level_per_eV_per_atom": 0.24, "mean_states_per_eV_per_atom_in_ranges_from_the_fermi_level": {"−1.5 to 0 eV": 0.31, "−0.3 to 0 eV": 0.23, "0 to 0.3 eV": 0.23, "0 to 1.5 eV": 0.4}, "shares_at_the_fermi_level_percent": {"In 5p": 34, "Al 3p": 25, "Sr 4d": 15, "In 5s": 7, "the rest": 19}, "states_at_the_fermi_level_per_eV_per_atom_of_its_element": {"Sr 4d": 0.18, "In 5s": 0.044, "In 5p": 0.2, "Al 3p": 0.15}}, "structure": {"cell": {"a": 4.632, "c": 11.83}, "sites": [["Sr", "2a", 0, 0, 0], ["In", "4e", 0, 0, 0.3811], ["Al", "4d", 0, 0.5, 0.25]], "relaxed_in": "r²SCAN", "starting_structure": "a calculated one from the Alexandria database"}, "ground_state": {"method": "r²SCAN", "program": "our DFT code", "energy_above_hull_meV_per_atom": 74, "magnetic_order": "none"}, "notes_on_the_results": {"notes": ["Within 1.5 eV of the Fermi level the density of states, per eV and atom and averaged over about 0.1 eV, is highest (0.52) at +0.70 eV. Within 1.5 eV of the Fermi level it is lowest (0.22) at +0.15 eV."]}, "run_times": {"this_property": ["Our DFT code, r²SCAN single point with density of states, 2 runs (5 atoms, 8×8×8 k-mesh, 15×15×15 k-mesh for the density of states): 31 to 40 s each on 4 vCPUs (Intel Xeon).", "Of these, the runs added for the analysis of the shells (methods run: r²SCAN) used 2.1 vCPU-minutes.", "Of these, the runs added for the analysis of the Fermi level (methods run: r²SCAN) used 2.7 vCPU-minutes.", "A calculation may also rest on runs that weren't added for it."]}}